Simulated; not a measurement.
{"formula": "MgV2Te2O10", "space_group": "P-1", "property": "band gap", "method": {"name": "HSE06, without phonons or spin–orbit coupling, but for the values that name the coupling", "program": "dft", "known_error": "In our tests on 25 oxides of early transition metals to which it gave 2 to 4 eV, HSE06 missed the measured gap, mostly an edge of absorption, by 0.4 eV on average, and was usually too wide."}, "notes": ["HSE06's band edges were sought on its k-mesh, at points where the ground state's bands lie at or near their edges, and where its own levels pointed to a narrower gap. So a place that symmetry doesn't fix is usually taken from those bands, and is only rough.", "The change that spin–orbit coupling makes to the gap is from HSE06 made self-consistent with it.", "Coordinates of k are in the reciprocal axes of the conventional cell."], "structure": {"cell": {"a": 4.825, "b": 6.377, "c": 6.604, "alpha": 84.57, "beta": 69.7, "gamma": 72.53}, "sites": [["Mg", "1a", 0, 0, 0], ["V", "2i", 0.3579, 0.8892, 0.3682], ["Te", "2i", 0.2834, 0.4092, 0.2224], ["O", "2i", 0.0477, 0.0277, 0.2938], ["O", "2i", 0.2864, 0.6171, 0.4089], ["O", "2i", 0.2986, 0.6696, 0.9606], ["O", "2i", 0.3481, 0.1531, 0.8585], ["O", "2i", 0.4048, 0.1762, 0.4249]], "relaxed_in": "r²SCAN", "starting_structure": "a calculated one from the Open Quantum Materials Database"}, "values": {"band_gap_eV": 3.16, "gap_type": "indirect", "valence_top_at": "zone-boundary point k = (0.5, 0, 0)", "conduction_bottom_at": "zone-boundary point k = (0.5, 0.5, 0)", "least_direct_gap_eV": 3.33, "least_direct_gap_at": "near k = (0.18, 0.06, 0.04)", "band_gap_with_spin_orbit_eV": 3.16, "least_direct_gap_with_spin_orbit_eV": 3.32}, "ground_state": {"method": "r²SCAN", "program": "dft", "energy_above_hull_meV_per_atom": 0, "band_gap_eV": 2.21, "band_gap_with_spin_orbit_eV": 2.21, "magnetic_order": "none"}, "run_times": {"this_property": ["HSE06 single point with band energies, 2 runs (15 atoms): 16 s (24 k-points, bands at 3 k-points) and 32 s (60 k-points, bands at 10 k-points) on 16 vCPUs (Intel Xeon).", "HSE06+SOC single point with band energies (15 atoms, 24 k-points, bands at 3 k-points): 2.8 min on 16 vCPUs (Intel Xeon).", "Together these used 57 vCPU-minutes."]}}